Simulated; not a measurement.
{"formula": "ReSbO6", "space_group": "P2_1/m", "property": "refractive index and optical absorption", "method": {"name": "r²SCAN by independent particles, moved to HSE06's gap, without excitons, local fields, phonons or spin–orbit coupling", "program": "dft", "known_error": "In our tests on 54 crystals with direct gaps over 1.2 eV, it missed the refractive index measured below the gap by 3% on average, while Abbe numbers were about a quarter too high, and absorption near the edge was often only half the measured."}, "notes": ["If p, d or f levels of Re and Sb form a band edge, spin–orbit coupling mixes them, which can brighten a weak or forbidden transition, though not one that parity forbids, and can shrink the spread between polarisations.", "The onsets share the error of HSE06's gap. In our tests on 25 oxides of early transition metals to which it gave 2 to 4 eV, HSE06 missed the measured gap, mostly an edge of absorption, by 0.4 eV on average, and was usually too wide.", "Coordinates of k are in the reciprocal axes of the conventional cell.", "The remaining notes are on the crystal's structure and ground state.", "The gap in r²SCAN is typically 20 to 30% too narrow, by our tests."], "caution": "Some of these results are doubtful; see the notes after them.", "values": {"refractive_index_at_long_wavelengths": 2.49, "electronic_permittivity": 6.21, "refractive_index_at_589_nm": 2.7, "refractive_index_at_589_nm_by_polarisation": {"at 11° from a": 2.65, "along b": 2.71, "at 11° from c": 2.73}, "birefringence_at_long_wavelengths": 0.057, "birefringence_at_589_nm": 0.082, "abbe_number": 8.7, "onset_of_direct_absorption_at_1_per_μm_eV": 3.08, "onset_above_band_gap_eV": 0.13, "onset_of_direct_absorption_at_10_per_μm_eV": 3.48, "direct_absorption_at_589_nm_per_μm": 0, "efficiency_of_an_ideal_solar_cell_0.5_μm_thick_by_direct_absorption_percent": 3.6}, "structure": {"cell": {"a": 5.112, "b": 7.26, "c": 5.303, "beta": 90.03}, "sites": [["Re", "2a", 0, 0, 0], ["Sb", "2d", 0.5, 0, 0.5], ["O", "2e", 0.0964, 0.25, 0.9831], ["O", "2e", 0.3792, 0.25, 0.4782], ["O", "4f", 0.1886, 0.5512, 0.7133], ["O", "4f", 0.2917, 0.5519, 0.1924]], "relaxed_in": "r²SCAN", "starting_structure": "a calculated one from the Materials Project"}, "ground_state": {"method": "r²SCAN", "program": "dft", "energy_above_hull_meV_per_atom": 40, "magnetic_order": "none"}, "notes_on_the_results": {"notes": ["Every transition is moved up by 0.89 eV, which makes the least direct gap 3.03 eV, as in HSE06. The band gap in HSE06 is 2.95 eV, and without phonons nothing is absorbed between the two.", "The transition across r²SCAN's least direct gap, at the zone-boundary point k = (0.5, 0, 0), is weak: its Kane energy 2|p|²/m is 0.27 eV, as a mean over polarisations. The first transition at that point whose mean Kane energy is 1 eV or more lies 1.08 eV higher.", "Some polarisation reaches 1 per μm at 3.03 eV, and at 3.32 eV all of them do, a spread of 0.28 eV. The first polarisation lies along b and the last nearly perpendicular to the bc plane, 90° apart.", "Up to 10 eV, the mean ε₂, smoothed by 0.1 eV, has peaks of 16 at 4.2 eV and 3.0 at 6.5 eV.", "Sunlight (AM1.5G) offers 2.1 mA/cm² above the band gap of 2.95 eV, of which a film 500 nm thick on a mirror, with no reflection at its front, absorbs 1.5 by direct transitions. With only the radiative loss of a perfect absorber with that gap, a film's efficiency would be 3.6%.", "Spin–orbit coupling, which is left out, narrows the least direct gap by 0.07 eV, and may move the onsets by as much."]}, "run_times": {"this_property": ["HSE06 single point with band energies (16 atoms, 54 k-points, bands at 7 k-points): 19 s on 16 vCPUs (AMD EPYC).", "r²SCAN single point with independent-particle optics (16 atoms, 96 k-points, 48-point k-mesh for the optics, 121 bands, k·p interpolation between the k-points): 72 s on 4 vCPUs (Intel Xeon).", "r²SCAN single point with independent-particle optics (16 atoms, 96 k-points, 1 k-point for the optics, 33 empty bands): 31 s on 4 vCPUs (Intel Xeon).", "Together these used 12 vCPU-minutes."]}}